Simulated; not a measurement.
{"guest": "S", "face": "Rh(111)", "about": "S on the face and between the atoms under it. That bears on whether it gathers at the face of a growing film of Rh, or is buried in it. The face was cut from the crystal with a = 3.81 Å. In r²SCAN+rVV10 a thinner clean slab has a lower magnetic state, which isn't used.", "coverage": "1 S atom in the cell, or 1.8 on each nm²", "method": "Plane-wave PAW DFT in VASP 6.6.1, with its usual datasets at 450 eV. rev-vdW-DF2 made the structures, from the proposals of the learned potential PET-MAD. RPBE, BEEF-vdW and r²SCAN+rVV10 are single points on those, with all lengths scaled to each one's own lattice. The face is an ideal one, in a small cell with no other defect, and energies are electronic unless they say otherwise. The slab is Rh54, 10.9 Å thick with its lowest 18 atoms held, in a cell of 0.56 nm² by 24.5 Å. Its k-mesh is 3×3 for structures and 4×4 shifted for energies, which are extrapolated from a Gaussian smearing of 0.2 eV, and have a dipole correction. The slab's runs have no spin, and each state was tested for a magnet from one start in rev-vdW-DF2. Against rev-vdW-DF2's, lengths are +1.2% in RPBE, +1.2% in BEEF-vdW, -0.3% in r²SCAN+rVV10. A depth is measured from the surface that a ball of radius 4 Å traces as it rolls over the film's nuclei. An atom is on the face where that is negative, shallow down to 2.15 Å, and deep from there to 4.3 Å.", "search": "PET-MAD relaxed 41 starts of the atom, on the face and under it, and found 8 minima that leave the other atoms on their sites. DFT relaxed the lowest few of each zone, and also started in up to three shallow holes where PET-MAD has no minimum. A zone's state is the lowest that ended there. Any structure in which whole planes of the film had slid was set aside, even if lower, since these values are for the unfaulted film. PET-MAD then tried 29 bands between near minima, and 48 pushes of the atom. A top is the highest saddle that DFT converged on the lowest route that was found between two states, and was followed down on both sides. A route may begin at any site on the face whose depth is less than −0.8 Å, since moves along the face are taken to be easier. A lower state or route may exist, and a hop this near the face needn't have the bulk's barrier. Last, as a test, each buried state with a film atom over 0.6 Å off its clean site was shaken at random, by about 0.08 Å an atom, and relaxed again. One such shake can miss an unstable state.", "known_errors": ["Our check against measurements, mostly quoted ones, had only lone atoms in pure metals, with no halogen and only two on a lattice site. It added the interstitials' zero-point energies. For the deepest H's energy against the enthalpy of solution in the bulk, in 14 cases (H), rev-vdW-DF2 was off by a mean 0.11 eV (24% of their mean size), and by 21% in the changes between them, which met our mark. The first figure is 42% in RPBE, 52% in BEEF-vdW and 23% in r²SCAN+rVV10. For the face's state against the deepest, beside the enthalpy of segregation, in 15 cases (C, S, Si and H), rev-vdW-DF2 was off by a mean 0.29 eV (23% of their mean size), and by 56% in the changes between them, which missed our mark. The first figure is 25% in RPBE, 25% in BEEF-vdW and 30% in r²SCAN+rVV10. Those on a lattice site were off by 0.70 eV (50%) and 0.75 eV (79%), against measurements that we had marked beforehand as weak.", "For the barriers against measured ones, most of which are of diffusion in the bulk and were set beside the inner hop's, in 15 cases (C, H, N and O), rev-vdW-DF2 was off by a mean 0.24 eV (18% of their mean size), and by 34% in the changes between them, which missed our mark. The first figure is 17% in RPBE, 19% in BEEF-vdW and 19% in r²SCAN+rVV10.", "In random samples, the differences between a case's states and tops moved by a mean 0.01 eV (1% of their mean size) and at most 0.10 eV, in 174 cases, with two more k-points each way in rev-vdW-DF2. Lone atoms' formation energies then moved by a mean 0.01 eV (1% of their mean size) and at most 0.14 eV, in 171 cases. The Bader charges' grid wasn't tested.", "Our DFT code, a second code with its own datasets, differed on the energies between states and tops by a mean 0.02 eV (1% of their mean size) and at most 0.14 eV, in 122 cases, and in r²SCAN+rVV10 by a mean 0.02 eV (1% of their mean size) and at most 0.15 eV, in 122 cases. It didn't repeat the formation energies.", "On lattice sites, a larger slab moved those differences in rev-vdW-DF2 by a mean 0.11 eV (13% of their mean size) and at most 0.53 eV, in 18 cases, and the formation energies by a mean 0.09 eV (5% of their mean size) and at most 0.59 eV, in 20 cases.", "Between the atoms, a larger slab moved those differences in rev-vdW-DF2 by a mean 0.08 eV (4% of their mean size) and at most 0.37 eV, in 9 cases, and the formation energies by a mean 0.05 eV (4% of their mean size) and at most 0.20 eV, in 9 cases.", "With three times the starts, on the same potential, 1 of 119 states and 1 of 15 tops were new or over 0.05 eV lower."], "states": {"on the face": {"formation_energy_eV": {"from": "H2S less H2, in the gas", "rev-vdW-DF2": -2.43, "RPBE": -1.89, "BEEF-vdW": -2.14, "r²SCAN+rVV10": -2.51, "range": "0.62 eV, 28% of their mean size", "signs": "agree"}, "in_rev-vdW-DF2": {"depth_Å": -1.91, "height_over_the_clean_face's_outermost_atoms_Å": 1.68, "nearest_neighbours_Å": {"Rh": [2.26, 2.26, 2.26]}, "bader_charge_e": -0.22, "largest_move_of_a_film_atom_Å": 0.1, "strain_energy_of_the_film_without_its_guests_on_the_structures_mesh_eV": 0.16, "wavenumbers_cm-1": "232 237 347", "it_and_its_neighbours_Å": "S 0.00 0.00 1.68; Rh 0.00 -1.60 0.08; Rh 1.39 0.80 0.08; Rh -1.39 0.80 0.08"}}, "shallow": {"formation_energy_eV": {"from": "H2S less H2, in the gas", "rev-vdW-DF2": 0.03, "RPBE": 0.43, "BEEF-vdW": 0.09, "r²SCAN+rVV10": -0.01, "range": "0.44 eV, 314% of their mean size", "signs": "too near zero to tell"}, "energy_over_that_on_the_face_eV": {"rev-vdW-DF2": 2.46, "RPBE": 2.32, "BEEF-vdW": 2.23, "r²SCAN+rVV10": 2.5, "range": "0.27 eV, 11% of their mean size", "signs": "agree"}, "in_rev-vdW-DF2": {"depth_Å": 0.44, "height_over_the_clean_face's_outermost_atoms_Å": -0.24, "nearest_neighbours_Å": {"Rh": [2.09, 2.22, 2.22, 2.33, 2.33]}, "bader_charge_e": -0.2, "largest_move_of_a_film_atom_Å": 1.45, "strain_energy_of_the_film_without_its_guests_on_the_structures_mesh_eV": 2.67, "wavenumbers_cm-1": "281 286 450", "it_and_its_neighbours_Å": "S 0.00 0.00 -0.24; Rh -1.22 0.70 1.30; Rh 0.71 -2.08 0.08; Rh 2.16 0.43 0.08; Rh 0.66 1.18 -2.13; Rh -0.69 -1.17 -2.13"}}, "deep": {"formation_energy_eV": {"from": "H2S less H2, in the gas", "rev-vdW-DF2": 2.05, "RPBE": 2.23, "BEEF-vdW": 1.92, "r²SCAN+rVV10": 2.07, "range": "0.31 eV, 15% of their mean size", "signs": "agree"}, "energy_over_that_on_the_face_eV": {"rev-vdW-DF2": 4.48, "RPBE": 4.12, "BEEF-vdW": 4.05, "r²SCAN+rVV10": 4.58, "range": "0.53 eV, 12% of their mean size", "signs": "agree"}, "in_rev-vdW-DF2": {"depth_Å": 3.24, "height_over_the_clean_face's_outermost_atoms_Å": -3.14, "nearest_neighbours_Å": {"Rh": [2.14, 2.14, 2.14, 2.15, 2.15, 2.15]}, "bader_charge_e": -0.12, "largest_move_of_a_film_atom_Å": 0.35, "strain_energy_of_the_film_without_its_guests_on_the_structures_mesh_eV": 2.37, "wavenumbers_cm-1": "440 440 484", "it_and_its_neighbours_Å": "S 0.00 0.00 -3.14; Rh 1.48 -0.86 -4.43; Rh 0.00 1.71 -4.43; Rh -1.48 -0.86 -4.43; Rh 1.48 0.86 -1.84; Rh 0.00 -1.71 -1.84; Rh -1.48 0.85 -1.84"}}}, "barriers": {"rates": "By transition-state theory for one atom, at kT/h over the highest in free energy of the top and the two states, with no tunnelling or count of equivalent paths. Only that atom vibrates, harmonically and as in rev-vdW-DF2, with modes under 50 cm⁻¹ raised to that. At a top it has the two modes across its own motion.", "°C": [200, 300, 400], "from the face to the shallow state": {"route": "PET-MAD's route has 2 saddles, of which DFT tried the highest 2. DFT tried the tops of 2 routes.", "inward": {"barrier_eV": {"rev-vdW-DF2": 2.65, "RPBE": 2.46, "BEEF-vdW": 2.42, "r²SCAN+rVV10": 2.69, "range": "0.27 eV, 11% of their mean size"}, "rev-vdW-DF2_zero_point_change_to_the_top_eV": 0.0, "rev-vdW-DF2_prefactor_at_300_°C_per_s": "3.9e+12", "log10_rate_constant_per_s": {"rev-vdW-DF2": [-15.6, -10.7, -7.2], "RPBE": [-13.6, -9.0, -5.8], "BEEF-vdW": [-13.1, -8.6, -5.5], "r²SCAN+rVV10": [-16.0, -11.0, -7.5], "range": [2.9, 2.4, 2.0]}}, "outward": {"barrier_eV": {"rev-vdW-DF2": 0.19, "RPBE": 0.14, "BEEF-vdW": 0.19, "r²SCAN+rVV10": 0.19, "range": "0.05 eV, 28% of their mean size"}, "rev-vdW-DF2_zero_point_change_to_the_top_eV": -0.02, "rev-vdW-DF2_prefactor_at_300_°C_per_s": "6.0e+12", "log10_rate_constant_per_s": {"rev-vdW-DF2": [10.9, 11.3, 11.5], "RPBE": [11.4, 11.7, 11.8], "BEEF-vdW": [10.9, 11.3, 11.5], "r²SCAN+rVV10": [10.9, 11.3, 11.5], "range": [0.5, 0.4, 0.3]}}, "top_in_rev-vdW-DF2": {"depth_Å": -0.31, "height_over_the_clean_face's_outermost_atoms_Å": 0.43, "nearest_neighbours_Å": {"Rh": [2.08, 2.19, 2.19]}, "bader_charge_e": -0.24, "largest_move_of_a_film_atom_Å": 1.76, "strain_energy_of_the_film_without_its_guests_on_the_structures_mesh_eV": 3.07, "wavenumbers_cm-1": "275 485", "it_and_its_neighbours_Å": "S 0.00 0.00 0.43; Rh 0.00 1.77 1.53; Rh -1.48 -1.56 0.04; Rh 1.50 -1.55 0.04"}, "minima_on_its_two_sides_in_rev-vdW-DF2": {"outer": {"is": "on the face", "depth_Å": -1.89, "eV_against_the_top_on_the_structures_mesh": -2.6}, "inner": {"is": "with one of the film's atoms moved by over 1.5 Å", "depth_Å": 0.01, "eV_against_the_top_on_the_structures_mesh": -0.02}}}, "from the shallow state to the deep state": {"route": "PET-MAD's route has 4 saddles, of which DFT tried the highest 4.", "inward": {"barrier_eV": {"rev-vdW-DF2": 2.85, "RPBE": 2.47, "BEEF-vdW": 2.55, "r²SCAN+rVV10": 2.85, "range": "0.38 eV, 14% of their mean size"}, "rev-vdW-DF2_zero_point_change_to_the_top_eV": -0.02, "rev-vdW-DF2_prefactor_at_300_°C_per_s": "6.0e+12", "log10_rate_constant_per_s": {"rev-vdW-DF2": [-17.4, -12.1, -8.4], "RPBE": [-13.4, -8.8, -5.6], "BEEF-vdW": [-14.2, -9.5, -6.1], "r²SCAN+rVV10": [-17.4, -12.1, -8.4], "range": [4.0, 3.3, 2.8]}}, "outward": {"barrier_eV": {"rev-vdW-DF2": 0.83, "RPBE": 0.67, "BEEF-vdW": 0.72, "r²SCAN+rVV10": 0.77, "range": "0.16 eV, 21% of their mean size"}, "rev-vdW-DF2_zero_point_change_to_the_top_eV": -0.04, "rev-vdW-DF2_prefactor_at_300_°C_per_s": "1.1e+13", "log10_rate_constant_per_s": {"rev-vdW-DF2": [4.5, 6.1, 7.1], "RPBE": [6.2, 7.5, 8.3], "BEEF-vdW": [5.7, 7.0, 8.0], "r²SCAN+rVV10": [5.2, 6.6, 7.6], "range": [1.7, 1.4, 1.2]}}, "top_in_rev-vdW-DF2": {"depth_Å": 0.49, "height_over_the_clean_face's_outermost_atoms_Å": -0.27, "nearest_neighbours_Å": {"Rh": [2.12, 2.26, 2.26, 2.27, 2.28]}, "bader_charge_e": -0.19, "largest_move_of_a_film_atom_Å": 1.84, "strain_energy_of_the_film_without_its_guests_on_the_structures_mesh_eV": 5.78, "wavenumbers_cm-1": "312 410", "it_and_its_neighbours_Å": "S 0.00 0.00 -0.27; Rh -1.10 0.82 1.34; Rh 0.96 -1.99 0.15; Rh 0.63 1.15 -2.11; Rh 2.19 0.51 0.06; Rh -1.47 -1.70 -0.62"}, "minima_on_its_two_sides_in_rev-vdW-DF2": {"outer": {"is": "shallow", "depth_Å": 0.44, "eV_against_the_top_on_the_structures_mesh": -2.85}, "inner": {"is": "with one of the film's atoms moved by over 1.5 Å", "depth_Å": 1.26, "eV_against_the_top_on_the_structures_mesh": -0.53}}}}, "doubts": ["Some of these results are doubtful; see the notes after them."], "notes_on_the_results": {"doubts": ["The shallow state has one of the film's atoms 1.5 Å off its site, so its energy includes that rearrangement.", "The top before the deep state is mainly a motion of other atoms than the one that goes in, so its prefactors are rough."]}, "run_times": ["rev-vdW-DF2 single points on a crystal at several volumes in VASP (1 atoms): 361 s on 16 vCPUs (AMD EPYC).", "RPBE single points on a crystal at several volumes in VASP (1 atoms): 28 s on 16 vCPUs (Intel Xeon).", "BEEF-vdW single points on a crystal at several volumes in VASP (1 atoms): 242 s on 16 vCPUs (Intel Xeon).", "r²SCAN+rVV10 single points on a crystal at several volumes in VASP (1 atoms): 82 s on 16 vCPUs (AMD EPYC).", "a search with the learned potential PET-MAD, 7 runs (54 to 55 atoms): 16 to 4,847 s each on 16 vCPUs (AMD EPYC, Intel Xeon).", "rev-vdW-DF2 relaxation of a slab in VASP, with the learned potential PET-MAD choosing the steps, 10 runs (54 to 55 atoms): 606 to 3,493 s each on 16 vCPUs (AMD EPYC).", "rev-vdW-DF2 single point on a slab in VASP, with Bader's charges by critic2, 7 runs (54 to 55 atoms): 583 to 1,159 s each on 16 vCPUs (AMD EPYC, Intel Xeon).", "RPBE, BEEF-vdW and r²SCAN+rVV10 single points on a slab in VASP, 6 runs (54 to 55 atoms): 2,144 to 5,334 s each on 16 vCPUs (AMD EPYC).", "rev-vdW-DF2 test for spin in VASP (54 atoms): 7,492 s on 16 vCPUs (AMD EPYC).", "rev-vdW-DF2 test for spin, force constants of a guest, and single point without it in VASP, 5 runs (55 atoms): 3,027 to 6,024 s each on 16 vCPUs (AMD EPYC, Intel Xeon).", "rev-vdW-DF2 search for a saddle in VASP, with the learned potential PET-MAD choosing the steps, 7 runs (55 atoms): 1,621 to 3,723 s each on 16 vCPUs (AMD EPYC, Intel Xeon).", "rev-vdW-DF2 relaxations from a saddle's two sides in VASP, with the learned potential PET-MAD choosing the steps, 2 runs (55 atoms): 3,541 to 4,871 s each on 16 vCPUs (AMD EPYC).", "rev-vdW-DF2 band between two minima in VASP, with the learned potential PET-MAD choosing the steps (55 atoms): 8,478 s on 32 vCPUs (AMD EPYC).", "rev-vdW-DF2 relaxation of a molecule, and its single points in four functionals, in VASP, 2 runs (2 to 3 atoms): 132 to 206 s each on 16 vCPUs (AMD EPYC)."]}